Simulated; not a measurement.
{"formula": "BiInF6", "space_group": "R-3", "property": "large polarons", "method": {"name": "r²SCAN, by Fröhlich's model and Feynman's solution of it, from the band masses, the Born charges and the vibrations at Γ", "program": "dft", "known_error": "In our tests on six simple semiconductors and halides, the electrons' coupling lay within 20% of the value that follows from measurements in five (listed by Devreese, arXiv:cond-mat/0004497) and was half of it in CuCl (whose measured phonon we took from memory), and holes, edges of d or f bands and compounds of Pb, Bi or Po weren't tested."}, "notes": ["Spin–orbit coupling is left out. Where an edge is made of the levels of Bi or In, other than s levels, it can change that carrier's mass severalfold, and the other values change with the mass.", "Masses are in electron masses, at the polar phonons' energy from each band edge, and α is the Fröhlich coupling. The model leaves out short-range forces, which can trap a carrier whatever its α.", "Here k is in the reciprocal vectors of the cell that is given.", "The remaining notes are on the crystal's structure and ground state.", "Without spin–orbit coupling, the gap in r²SCAN of a compound of Pb, Bi or Po can be far wider than the real one, as it is in PbTe and Bi₂Te₃.", "With spin–orbit coupling a gap in r²SCAN is usually too narrow, so it needn't be nearer the real one than the gap without."], "caution": "Some of these results are doubtful; see the notes after them.", "structure": {"cell": {"a": 5.523, "c": 15.387}, "sites": [["Bi", "3a", 0, 0, 0], ["In", "3b", 0, 0, 0.5], ["F", "18f", 0.0174, 0.3759, 0.2464]], "relaxed_in": "r²SCAN", "starting_structure": "a calculated one from the Alexandria database"}, "values": {"electron_frohlich_coupling": 4.13, "electron_polaron_binding_meV": 200, "electron_polaron_mass_m_e": 1.8, "hole_frohlich_coupling": 7.01, "hole_polaron_binding_meV": null, "hole_polaron_mass_m_e": null, "mean_longitudinal_polar_phonon_meV": 46}, "ground_state": {"method": "r²SCAN", "program": "dft", "energy_above_hull_meV_per_atom": 52, "magnetic_order": "none"}, "notes_on_the_results": {"notes": ["ε∞ is 2.49 and ε₀ is 8.36, and 1/ε∞ − 1/ε₀, as a mean over directions, is 0.282. The longitudinal polar modes that screen most lie between 19 and 66 meV. One mean stands for them only roughly.", "Electrons, at the zone-boundary point k = (0, 0, 1.5): the conductivity mass is 0.67, and α uses ⟨√m⟩² = 0.67. Summed over the polar modes, α is 4.13, and with a mean phonon of 46 meV the length √(ħ/2mω) is 11.2 Å. The polaron is bound by 200 meV, and its mass is 1.8. Another valley at a point near k = (0.5, 0, 0.5), 0.06 eV further from the gap, is left out.", "Holes, at the zone-boundary point k = (0, 0.5, 1): the conductivity mass is 1.6, and α uses ⟨√m⟩² = 1.9. Summed over the polar modes, α is 7.01, and with a mean phonon of 46 meV the length √(ħ/2mω) is 6.6 Å. The polaron is bound by 370 meV, and its mass is 77. With the band's anisotropy, the coupling is taken to add to the polaron's mass as α = 8.60 would in a round band. By direction and band, the masses run from about 0.77 to 4.3 or more, so one mass stands for them only roughly. The polaron's binding and mass count as no value, since so strongly coupled a carrier may well trap itself and hop, which a large polaron's model doesn't describe."]}, "run_times": {"this_property": ["r²SCAN DFPT Γ-point phonons, permittivity and Born charges with their ground state (8 atoms, 4×4×4 k-mesh, further k-points of its own for the field's response): 15 s on 16 vCPUs (AMD EPYC).", "r²SCAN single point with band energies, 5 runs (8 atoms, 4×4×4 k-mesh): from 4 s (bands at 28 k-points) to 12 s (bands at 189 k-points) on 4 vCPUs (AMD EPYC), summing to 39 s.", "Together these used 6.6 vCPU-minutes."]}}